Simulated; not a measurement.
{"formula": "Rb2AgHg", "space_group": "P2_1/m", "property": "plasma frequency and Fermi velocity", "method": {"name": "r²SCAN", "program": "The DFT code and BoltzTraP2 26.3.1", "known_error": "In our tests on 28 metals, its plasma frequencies missed the measured ones by 13% in the median and were mostly too high, most of all in the magnets Fe and FeSn, at 1.7 and 2.6 times the measured."}, "notes": ["BoltzTraP2 interpolated the bands from 1239 irreducible k-points. The sums over the Fermi surface are at 300 K, without spin–orbit coupling. The plasma frequency is Drude's, unscreened. All electrons are taken to have one mean free path λ, which isn't calculated. Correlations that make electrons heavier are left out."], "structure": {"cell": {"a": 6.985, "b": 4.976, "c": 10.12, "beta": 108.23}, "sites": [["Rb", "2e", 0.2143, 0.25, 0.4283], ["Rb", "2e", 0.7199, 0.25, 0.9271], ["Ag", "2e", 0.1697, 0.25, 0.7783], ["Hg", "2e", 0.6642, 0.25, 0.277]], "relaxed_in": "r²SCAN", "starting_structure": "a calculated one from the Alexandria database"}, "values": {"plasma_frequency_eV": 2.81, "rms_fermi_velocity_1e5_m_per_s": 5.51, "resistivity_times_mean_free_path_1e-16_ohm_m2": 37.1, "lowest_plasma_frequency_eV": 1.93, "highest_plasma_frequency_eV": 3.92, "resistivity_times_mean_free_path_along_best_axis_1e-16_ohm_m2": 20.9, "resistivity_times_mean_free_path_along_worst_axis_1e-16_ohm_m2": 70.5}, "ground_state": {"method": "r²SCAN", "program": "dft", "energy_above_hull_meV_per_atom": 22, "magnetic_order": "none"}, "notes_on_the_results": {"notes": ["The plasma frequency is 3.92 eV along b, 2.14 at 6° from [101] and 1.93 at 16° from [10−1], with a root mean square of 2.81. On their own k-mesh, these sums have 0.41 states per eV and atom at the Fermi level.", "The resistivity times λ is 20.9 × 10⁻¹⁶ Ω m² along b, 53.2 at 3° from [101] and 70.5 at 19° from [10−1], with a harmonic mean of 37.1."]}, "run_times": {"this_property": ["r²SCAN single point with band energies, 7 runs (8 atoms, 140 k-points): from 5 s (bands at 72 k-points) to 35 s (bands at 1,239 k-points) on 16 vCPUs, summing to 2.1 min.", "BoltzTraP2, band interpolation and Boltzmann transport, 4 runs (8 atoms, 4 bands): from 3 s (72 irreducible k-points) to 7 s (1,239 irreducible k-points) on 4 vCPUs (AMD EPYC), summing to 16 s.", "Together these used 34 vCPU-minutes."]}}